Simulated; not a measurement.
{"material": "amorphous Sm₀.₇B₀.₃O₁.₅ on Si", "family": "amorphous insulators on silicon, germanium and other cubic channels", "design": {"channel": "Si", "host": "Sm", "guest": "B", "share": 0.3, "nitrogen": 0}, "what": "one cell of amorphous Sm₀.₇B₀.₃O₁.₅", "formula": "Sm28B12O60", "method": "Quenched from the melt with the learned potential PET-MAD, which also gave the vibrations, and relaxed with its cell in r²SCAN (our DFT code). The gap with vibrations is from one snapshot, so its difference from the gap at rest is noisy. A gap is at Γ. It passes over one filled level for every 20 anions, and up to as many empty ones that are spread over fewer than ten atoms. The optical permittivity is from r²SCAN in VASP.", "check_against_measurements": {"summary": "This method failed its check, against internal photoemission from one group on 12 channels and photoemission from seven groups on silicon. Between channels, a change in the insulator's conduction edge over the channel's valence edge was 0.68 eV off (root mean square), where 0.5 was allowed and predicting no change gives 0.70. A change of insulator was 0.69 eV off for electrons, against 0.64, and 0.87 for holes, against 0.92. Without silica, both were about twice as far off as predicting no change. Against internal photoemission, the conduction edges of insulators other than silica lay 0.5 eV too low on silicon, on average, and 0.5 eV too high on germanium. Barriers for holes were 0.7 eV too high on average, and Al₂O₃'s and HfO₂'s on silicon 0.9 to 2.3 eV too high. Nine of the alloy channels weren't compared, SiGe among them. The channel's gap, which the barrier for electrons subtracts, is unchecked, as are the density, the permittivity and the bonds.", "properties": {}}, "known_limit": "Where our DFT code holds a lanthanide's 4f shell in the core, it uses pslibrary's PAW files with an added f projector. That projector was set by agreement with VASP, so a repeat in VASP isn't wholly independent.", "caveats": ["The learned potential treated Sm as Y. DFT has Sm with its 4f shell in the core, so the edges leave out any 4f levels.", "By our own rule, a cell is partly crystallised if its cations' strongest Bragg peak is over half a perfect crystal's. Glassy ones have 0.15 to 0.4 of it, and some lie between.", "The hybrid's gaps of these glasses can miss those of real films by about 2 eV either way. Silica's is 9.9 eV against a measured 8.9 (Afanas'ev and Stesmans, 2000)."], "quench_ps": 13.8, "partly_crystallised": false, "density_g_cm3": 6.067, "optical_permittivity_zz": 3.498, "gap_ev": {"r2scan": 4.04, "hse06": 5.121, "dielectric_dependent_pbe0": 6.186, "dielectric_dependent_pbe0_with_vibrations": 5.805}, "cations": {"B": {"anions_around": 3.083, "median_bond_angstrom": 1.383}, "Sm": {"anions_around": 6.643, "median_bond_angstrom": 2.365}}, "largest_force_left_ev_angstrom": 0.06, "structure_from_learned_potential": {"lattice_angstrom": [[11.111, 0.0, 0.0], [0.0, 11.111, 0.0], [0.0, 0.0, 11.111]], "sites_fractional": [["B", 0.3032, 0.282, 0.0806], ["O", 0.0906, 0.9136, 0.0748], ["O", 0.7582, 0.7116, 0.5633], ["Sm", 0.0112, 0.1347, 0.6875], ["B", 0.714, 0.4621, 0.9258], ["Sm", 0.176, 0.4755, 0.2512], ["Sm", 0.6429, 0.4297, 0.4888], ["Sm", 0.3063, 0.9879, 0.7431], ["O", 0.7312, 0.3137, 0.3409], ["O", 0.4793, 0.0594, 0.7871], ["O", 0.8871, 0.8484, 0.3752], ["Sm", 0.7974, 0.1425, 0.9904], ["O", 0.4219, 0.799, 0.6736], ["Sm", 0.59, 0.9782, 0.1824], ["O", 0.2269, 0.5979, 0.1118], ["Sm", 0.8492, 0.4519, 0.2641], ["Sm", 0.0145, 0.3526, 0.9958], ["O", 0.1406, 0.4532, 0.8803], ["B", 0.3664, 0.3923, 0.3756], ["Sm", 0.7759, 0.3305, 0.7415], ["O", 0.974, 0.1561, 0.8965], ["O", 0.2914, 0.3069, 0.3269], ["Sm", 0.3354, 0.5219, 0.9713], ["O", 0.9401, 0.6269, 0.6343], ["Sm", 0.268, 0.0039, 0.0995], ["B", 0.1045, 0.7263, 0.3855], ["O", 0.9672, 0.336, 0.695], ["O", 0.5442, 0.591, 0.5508], ["Sm", 0.7424, 0.1377, 0.4445], ["B", 0.3156, 0.7759, 0.9249], ["B", 0.415, 0.438, 0.7474], ["O", 0.1731, 0.5253, 0.6394], ["Sm", 0.1272, 0.2119, 0.3669], ["O", 0.6947, 0.8436, 0.2874], ["B", 0.4539, 0.8844, 0.5883], ["B", 0.8187, 0.5971, 0.582], ["O", 0.8713, 0.7813, 0.1738], ["Sm", 0.0189, 0.4602, 0.5277], ["O", 0.5933, 0.8083, 0.0596], ["O", 0.5965, 0.1089, 0.3223], ["Sm", 0.5696, 0.2814, 0.2219], ["O", 0.6225, 0.3938, 0.8758], ["O", 0.3014, 0.8974, 0.9277], ["O", 0.0502, 0.9288, 0.7113], ["O", 0.0245, 0.3783, 0.3467], ["Sm", 0.3503, 0.6102, 0.5656], ["Sm", 0.772, 0.7672, 0.9699], ["O", 0.9345, 0.1365, 0.3347], ["O", 0.8332, 0.0532, 0.1743], ["O", 0.8202, 0.9568, 0.9362], ["O", 0.7072, 0.5855, 0.9199], ["O", 0.2339, 0.6999, 0.8755], ["Sm", 0.6116, 0.648, 0.7332], ["O", 0.3768, 0.359, 0.8383], ["O", 0.6037, 0.1485, 0.0677], ["Sm", 0.5111, 0.2157, 0.9014], ["B", 0.6159, 0.5498, 0.186], ["O", 0.3623, 0.9642, 0.5509], ["O", 0.5729, 0.9051, 0.5578], ["O", 0.8363, 0.0239, 0.6014], ["O", 0.9711, 0.7352, 0.9214], ["O", 0.8955, 0.2564, 0.1501], ["O", 0.131, 0.7852, 0.2768], ["O", 0.4023, 0.9327, 0.2129], ["O", 0.404, 0.7455, 0.4243], ["O", 0.6993, 0.1632, 0.8247], ["Sm", 0.0748, 0.6148, 0.7868], ["O", 0.487, 0.3743, 0.3765], ["B", 0.8844, 0.1566, 0.2212], ["B", 0.5141, 0.7182, 0.0579], ["O", 0.1228, 0.241, 0.5518], ["Sm", 0.0048, 0.948, 0.2482], ["O", 0.3123, 0.4996, 0.402], ["Sm", 0.0075, 0.9404, 0.901], ["O", 0.6563, 0.5864, 0.2959], ["O", 0.3949, 0.3644, 0.0956], ["O", 0.184, 0.3109, 0.1061], ["Sm", 0.2106, 0.3339, 0.7144], ["O", 0.665, 0.4469, 0.1399], ["O", 0.0774, 0.6082, 0.3834], ["Sm", 0.2939, 0.8911, 0.3785], ["O", 0.6869, 0.8111, 0.7989], ["O", 0.5247, 0.6096, 0.1184], ["O", 0.1952, 0.1424, 0.7648], ["O", 0.1181, 0.7983, 0.4858], ["Sm", 0.5995, 0.737, 0.43], ["O", 0.3946, 0.4029, 0.633], ["O", 0.3347, 0.1724, 0.0312], ["B", 0.8135, 0.8175, 0.2785], ["O", 0.6881, 0.262, 0.5805], ["O", 0.7478, 0.5153, 0.6627], ["Sm", 0.6636, 0.9895, 0.7307], ["O", 0.1764, 0.0384, 0.282], ["O", 0.4137, 0.7173, 0.9806], ["O", 0.8347, 0.521, 0.4681], ["Sm", 0.0609, 0.6957, 0.0981], ["O", 0.8249, 0.3999, 0.937], ["O", 0.4337, 0.5555, 0.7799], ["Sm", 0.9281, 0.8343, 0.5732], ["O", 0.9909, 0.5089, 0.129]]}, "structure_after_r2scan": {"lattice_angstrom": [[10.929, 0.374, -0.12], [0.374, 11.414, -0.301], [-0.12, -0.301, 11.651]], "sites_fractional": [["B", 0.2771, 0.2666, 0.0394], ["O", 0.0982, 0.9083, 0.0866], ["O", 0.7619, 0.7135, 0.5757], ["Sm", 0.9638, 0.1242, 0.7123], ["B", 0.6842, 0.4575, 0.9466], ["Sm", 0.188, 0.4545, 0.2092], ["Sm", 0.6652, 0.4148, 0.5035], ["Sm", 0.2846, 0.9825, 0.7399], ["O", 0.7294, 0.3047, 0.3398], ["O", 0.466, 0.0556, 0.7782], ["O", 0.9009, 0.8791, 0.388], ["Sm", 0.7871, 0.1465, 0.0053], ["O", 0.4156, 0.7991, 0.6668], ["Sm", 0.6069, 0.9819, 0.1767], ["O", 0.2375, 0.5951, 0.0989], ["Sm", 0.8455, 0.4485, 0.2543], ["Sm", 0.0016, 0.3469, 0.9765], ["O", 0.148, 0.4535, 0.8906], ["B", 0.362, 0.3965, 0.3817], ["Sm", 0.7545, 0.3432, 0.7559], ["O", 0.973, 0.1224, 0.9122], ["O", 0.3192, 0.3064, 0.3082], ["Sm", 0.3541, 0.5203, 0.9493], ["O", 0.9517, 0.625, 0.632], ["Sm", 0.2582, 0.0275, 0.092], ["B", 0.1201, 0.7211, 0.3712], ["O", 0.9696, 0.3203, 0.7763], ["O", 0.5502, 0.5911, 0.544], ["Sm", 0.7561, 0.1124, 0.4365], ["B", 0.3098, 0.7812, 0.923], ["B", 0.4625, 0.4283, 0.7365], ["O", 0.1931, 0.5285, 0.6516], ["Sm", 0.1361, 0.2315, 0.377], ["O", 0.6999, 0.865, 0.3166], ["B", 0.445, 0.879, 0.5864], ["B", 0.8291, 0.5974, 0.5842], ["O", 0.873, 0.8015, 0.1962], ["Sm", 0.0631, 0.5113, 0.49], ["O", 0.5879, 0.796, 0.0809], ["O", 0.5822, 0.1098, 0.3297], ["Sm", 0.5469, 0.2789, 0.2379], ["O", 0.579, 0.4042, 0.9159], ["O", 0.2867, 0.9, 0.9251], ["O", 0.0462, 0.9145, 0.7258], ["O", 0.0381, 0.3913, 0.3223], ["Sm", 0.346, 0.6293, 0.5597], ["Sm", 0.7652, 0.7575, 0.9807], ["O", 0.944, 0.1575, 0.3379], ["O", 0.8104, 0.079, 0.2052], ["O", 0.81, 0.9506, 0.9828], ["O", 0.6943, 0.5737, 0.9208], ["O", 0.2357, 0.7048, 0.8693], ["Sm", 0.6136, 0.6523, 0.7255], ["O", 0.3811, 0.3578, 0.7875], ["O", 0.5837, 0.1511, 0.0705], ["Sm", 0.4963, 0.2152, 0.8956], ["B", 0.6069, 0.5507, 0.1776], ["O", 0.3488, 0.9563, 0.551], ["O", 0.5641, 0.8923, 0.5593], ["O", 0.8228, 0.0015, 0.6076], ["O", 0.9685, 0.7241, 0.94], ["O", 0.8923, 0.2579, 0.1565], ["O", 0.1485, 0.8123, 0.3052], ["O", 0.4086, 0.9516, 0.1926], ["O", 0.4102, 0.7428, 0.412], ["O", 0.7003, 0.1614, 0.8252], ["Sm", 0.0754, 0.6105, 0.7958], ["O", 0.484, 0.3931, 0.4032], ["B", 0.8751, 0.1774, 0.2366], ["B", 0.5055, 0.7163, 0.0622], ["O", 0.1097, 0.3218, 0.5413], ["Sm", 0.0079, 0.9657, 0.2516], ["O", 0.2793, 0.4884, 0.411], ["Sm", 0.0037, 0.9202, 0.9161], ["O", 0.6726, 0.6067, 0.2617], ["O", 0.36, 0.3507, 0.0597], ["O", 0.1677, 0.2707, 0.0969], ["Sm", 0.1813, 0.3323, 0.7189], ["O", 0.6353, 0.4351, 0.1535], ["O", 0.0774, 0.6236, 0.3138], ["Sm", 0.3244, 0.9097, 0.3584], ["O", 0.6883, 0.8115, 0.8125], ["O", 0.5111, 0.6073, 0.1107], ["O", 0.1635, 0.1353, 0.6997], ["O", 0.1303, 0.7254, 0.4891], ["Sm", 0.6145, 0.7236, 0.4249], ["O", 0.5575, 0.379, 0.6734], ["O", 0.3049, 0.1697, 0.9664], ["B", 0.8212, 0.8401, 0.2991], ["O", 0.7739, 0.2476, 0.5824], ["O", 0.7691, 0.5208, 0.6617], ["Sm", 0.6543, 0.9801, 0.7272], ["O", 0.1841, 0.0525, 0.281], ["O", 0.4137, 0.7246, 0.9765], ["O", 0.8388, 0.5327, 0.4663], ["Sm", 0.062, 0.6945, 0.1195], ["O", 0.7911, 0.3823, 0.9599], ["O", 0.4383, 0.5487, 0.7544], ["Sm", 0.9368, 0.8252, 0.5769], ["O", 0.9882, 0.5026, 0.1142]]}, "run_times": ["r²SCAN and HSE06 on the channel's crystal in our DFT code (8 atoms): 26 s on 16 vCPUs (Intel Xeon).", "melt, quench and vibrations of the glass with PET-MAD, 6 runs (100 atoms): 1,105 to 3,260 s each on 4 vCPUs (AMD EPYC, Intel Xeon).", "r²SCAN relaxation of the glass in our DFT code, 6 runs (100 atoms): 294 to 645 s each on 16 vCPUs (AMD EPYC, Intel Xeon).", "levels of the glass in our DFT code, once with HSE06 and twice with dielectric-dependent PBE0, 6 runs (100 atoms): 169 to 279 s each on 16 vCPUs (AMD EPYC, Intel Xeon).", "melt and quench of the insulator on the channel with PET-MAD, 10 runs (219 atoms): 625 to 1,197 s each on 16 vCPUs (AMD EPYC, Intel Xeon).", "r²SCAN relaxation of the stack in our DFT code, 10 runs (219 atoms): 126 to 310 s each on 16 vCPUs (AMD EPYC, Intel Xeon)."]}